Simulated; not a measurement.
{"formula": "Zr5Ga4", "space_group": "P6_3/mcm", "property": "Bader charges", "method": {"name": "r²SCAN, with Bader's analysis of the density", "program": "our DFT code", "known_error": "In our tests on over 100 crystals, our DFT code's and VASP's mean charges of an element differed by 0.01 e in the median, and by about 0.3 e at most, in perchlorates, where our DFT code's match a calculation with all the electrons."}, "notes": ["Sites are numbered by element in the order of the structure's list, and are given only where an element's atoms differ by 0.05 e or more.", "A Bader charge is not an oxidation state: in a salt it's usually smaller, and in an alloy it also counts how the atoms share the space.", "Our own script averages the atoms' charges, and gives any maximum of the density on a bond between two like atoms of a non-metal or metalloid to those atoms.", "Electrons between the atoms, as in an electride, count as an atom's unless the density has a maximum there."], "caution": "The crystal's structure or ground state is in some doubt; see the notes after the results.", "structure": {"cell": {"a": 8.378, "c": 5.759}, "sites": [["Zr", "4d", "1/3", "2/3", 0], ["Zr", "6g", 0.2746, 0, 0.25], ["Ga", "2b", 0, 0, 0], ["Ga", "6g", 0.6206, 0, 0.25]], "relaxed_in": "r²SCAN", "starting_structure": "a calculated one from the Materials Project"}, "values": {"mean_charges_e": {"Zr": 1.1, "Ga": -1.38}, "charges_of_unlike_sites_e": {"Zr1": 0.9, "Zr2": 1.24, "Ga1": -1.12, "Ga2": -1.47}, "mean_basin_volumes_Å3": {"Zr": 16.8, "Ga": 22.7}}, "ground_state": {"method": "r²SCAN", "program": "our DFT code", "energy_above_hull_meV_per_atom": 49, "magnetic_order": "antiferromagnetic"}, "notes_on_the_results": {"notes": ["The remaining notes are on the crystal's structure and ground state.", "Only some starts reach its moments, and DFT often gives such a metal moments that the real one lacks, so this one's may not be real."]}, "run_times": {"this_property": ["Our DFT code, r²SCAN single point with Bader charges (36 atoms, 180 k-points, spin-polarised): 2.5 min on 16 vCPUs (AMD EPYC)."]}}